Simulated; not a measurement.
{"formula": "PdSe2", "space_group": "Pbca", "property": "relaxed structure and ground state", "method": {"name": "MS2", "program": "VASP 6.6.1", "in_general": "The crystal is relaxed with density functional theory in VASP, a plane-wave PAW code, using MS2, a meta-GGA functional, with spin. DFT starts from a learned potential's guess (PET-MAD or PET-OMat) where that lies near the starting structure, and from the starting structure too where the guess goes far. A few collinear magnetic orders are tried wherever a moment survives, and the relaxation keeps the starting symmetry unless such an order lowers it. All this is at 0 K, for perfectly ordered crystals, without zero-point energy, spin–orbit coupling, a Hubbard U or long-range dispersion forces. VASP gives the energies, forces and stresses, and our own optimiser moves the atoms and the cell, with the stress corrected for the finite cutoff. In our tests, runs on one structure settled in states up to 0.17 eV per atom apart, and volumes were up to 8% too small."}, "structure": {"cell": {"a": 5.716, "b": 5.859, "c": 8.201}, "sites": [["Pd", "4a", 0, 0, 0], ["Se", "8c", 0.1106, 0.1183, 0.4101]], "relaxed_in": "MS2", "starting_structure": "a measured one from the Crystallography Open Database", "before_relaxation": {"space_group": "Pbca", "cell": {"a": 5.72, "b": 5.8, "c": 7.67}, "sites": [["Pd", "4a", 0, 0, 0], ["Se", "8c", 0.11, 0.12, 0.41]]}}, "values": {"volume_Å3_per_atom": 22.89, "density_g_per_cm3": 6.39, "formation_energy_eV_per_atom": -0.267, "band_gap_eV": 0.5, "least_direct_gap_eV": 0.99, "magnetic_order": "none"}, "measured": ["Measured at an unlisted temperature: a = 5.720 Å, b = 5.800 Å and c = 7.670 Å (Naturwissenschaften 44, 229, 1957; COD 1539273). The relaxed volume is 7.9% larger. In the measured cell, the relaxed fractional coordinates put every atom within 0.01 Å of its measured place."], "notes_on_the_results": {"notes": ["Relaxed PdSe₂: space group Pbca, 12 atoms in the primitive cell, 22.89 Å³ per atom, 6.39 g/cm³", "Neighbours: Pd has 4 Se at 2.44 Å [PdSe₄ square, angles 86 to 94°]. Se has 1 Se at 2.39 Å and 2 Pd at 2.44 Å.", "The strongest bonds, judged by their lengths, form layers, and the shortest contact between those is Pd–Se at 3.49 Å.", "Formation energy: −0.267 eV per atom, from fcc Pd (space group Fm-3m, ferromagnetic in MS2, unlike the real metal) and trigonal Se (space group P3_121).", "Magnetism: no moments survive from a start with parallel spins.", "Band gap (MS2): 0.50 eV, indirect, from Γ to a point near k = (0.33, 0.43, 0.03). The least direct gap is 0.99 eV, at a point near k = (0.25, 0, 0). Here k is in the reciprocal axes of the conventional cell."]}, "run_times": {"this_calculation": ["VASP, MS2 single point (12 atoms, 24 k-points, spin-polarised, light settings): 3.0 min on 4 vCPUs (Intel Xeon).", "VASP, MS2 single point (12 atoms, 128 k-points): 3.7 min on 16 vCPUs (AMD EPYC).", "The learned potential PET-OMat, finite-difference Hessian to precondition DFT's relaxation, 2 runs (12 atoms): 11 s each on 4 vCPUs (AMD EPYC).", "VASP, MS2 relaxation, 2 runs (12 atoms): 5.4 min (36 k-points, 5 steps) and 18 min (72 k-points, 3 steps) on 16 vCPUs (AMD EPYC).", "VASP, MS2 single point with band energies (12 atoms, 72 k-points, bands at 181 k-points): 18 min on 16 vCPUs (AMD EPYC).", "Together these used 12 vCPU-hours."]}}